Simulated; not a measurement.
{"film": "amorphous In–Ga–Zn oxide (In:Ga:Zn = 1:3:6)", "defect": "one added H", "method": "Plane-wave PAW DFT in VASP 6.6.1, with the potentials In_d, Ga_d_GW, Zn, O and H, at 450 eV, in a periodic amorphous cell of about 72 metal atoms, made self-consistent at the one k-point (¼, ¼, ¼). Each run begins with a rough one in PBEsol, which in a charged cell gives a BRMIX warning, as it starts from neutral atoms. Every run is a single point at a structure that r²SCAN relaxed in our DFT code, in a cell that a learned potential had quenched. A defect's structure is a minimum from a search about one site. It needn't be the lowest there, nor its charge the stable one. The cell has one defect for about 100 O, and a uniform background cancels any charge. Its O are matched to the perfect film's by the least movement, which also names any vacant site, and a distance from the defect is from the nearest of that site and its H. r²SCAN and LAK are meta-GGAs, and HSE06 is a screened hybrid. A quadrupole coupling, as NMR sees it, is C_Q = eQV_zz/h, where V_zz is the largest principal value in size of the electric field gradient at the nucleus, with the atoms at rest and no spin. η is that tensor's asymmetry, from 0 to 1, and near 1 the sign of C_Q means little. Q is 2.85783 for ²H, −25.58 for ¹⁷O, 772 for ¹¹⁵In, 107 for ⁷¹Ga and 122 for ⁶⁷Zn, in mb (Pyykkö, Mol. Phys. 116, 1328, 2018), the last good to 8%. The cores are frozen, so their polarisation is left out. The atoms described are any H, any hydroxyl's O, the nearest metal to any H on metal and, where electrons are trapped, the nearby metal or pair of metals whose spheres gain most s electrons in r²SCAN. Beside an H, those must also match the metals that hold the electrons in our DFT code. If that leaves no O or no metal, the most changed one is added, which is that within 4 Å whose 1s level the defect moves most, up or down. In, Ga and Zn count as bonded to O within 2.65, 2.35 and 2.5 Å, and to H within 2.45, 2.2 and 2.25, and H to O within 1.3.", "film's_making": "The film is modelled by 8 cubic, periodic and stoichiometric cells of 154 atoms, with no surface and no hydrogen of their own. A learned potential cooled each from a melt, at 10 K/ps from 1,900 to 700 K, at no pressure. r²SCAN relaxed the cells to zero pressure, though a cube keeps a shear stress of about 1 GPa, and aged them: it put a vacancy (neutral, and +2) or a proton at each O, or a hydride beside each metal atom, relaxed, undid that and relaxed again, and kept any form that was over 0.04 eV lower with no O–O or metal–metal bond. A wider search can still find lower ones. A sputtered or ALD film isn't made so, and its structure may differ.", "known_errors": "Against PySCF's r²SCAN with all electrons in 11 small molecules, the gradients at In, Ga and Zn were on average 10 to 12% too small with the usual potentials, and 2 to 4% with semicore ones, which free the next s and p shells. With either they were about 4% too small at O, and 3% too large at H. In four cells of amorphous InGaZnO₄, semicore potentials raised In's by 10%, Ga's by 9% and Zn's by 4%. No value here is corrected for that. In five defects' cells with the usual potentials, a cutoff of 600 eV or four k-points moved an element's in r²SCAN by under 1% on average. No larger cell was tried, and no second code has repeated a film.", "lab_check": "Against seven measured couplings of Zn, Ga and O in crystalline oxides and hydroxides, r²SCAN's median miss was 20%, which misses our bar of 15%, LAK's 20% and HSE06's 18%. r²SCAN's were 20 to 26% too small at three Ga, 43% at the one Zn, and up to 17% too large at three O. With semicore potentials, which we tried afterwards, its median miss was 18%. We found none at In or H, or in a film.", "series": "Quadrupole couplings: added H atoms in amorphous In–Ga–Zn oxide (In:Ga:Zn = 1:3:6)", "cell": {"name": "cell 2, site 124", "atoms_with_no_defect": "In7 Ga21 Zn42 O84", "side_Å": 12.38, "film's_density_g/cm³": 5.44}, "charge": "−1", "hydrogen_is": "a hydroxyl", "atoms_within_4_Å_of_the_defect_or_described_below,_by_their_numbers_in_this_cell,_xyz_in_Å": "H 154: 0.00 0.00 0.00; O 124: 0.25 -0.64 -0.69; O 115: -1.01 0.59 1.63; Zn 51: 2.18 -0.47 -0.46; Zn 41: -0.01 -2.43 0.16; Ga 18: -2.40 0.22 0.43; O 133: 2.04 1.11 0.82; O 106: -1.99 1.07 -1.16; Zn 52: -1.10 -0.05 -2.49; O 121: 0.96 -1.97 1.86; Zn 33: -0.41 -0.86 2.73; O 117: -2.41 -1.58 0.25; Zn 44: 0.69 2.34 1.62; O 148: -0.75 3.22 0.59; Ga 11: -1.58 2.87 -0.95; O 122: 2.80 0.73 -1.88; O 139: -0.98 -2.00 -2.80; O 150: 0.20 1.05 -3.46; Ga 9: 2.78 2.29 -0.50; O 92: 1.27 -3.24 -1.20; Zn 49: -2.34 -2.57 -1.52; Zn 68: -2.09 1.92 2.60; Ga 16: 2.81 -1.70 2.06; O 82: 3.64 -1.26 0.47; Ga 25: 1.82 0.29 -3.42; Ga 22: 0.23 -4.39 -4.68; Ga 23: 0.73 -2.87 -2.96", "about_this_form": ["Its H is bonded as at charge +1, and metals nearby trap the two further electrons. Except in Ga-rich films with no In, such forms nearly always lie over their site's form at +1 in HSE06, even with the Fermi level at the conduction edge."], "nuclei": [{"nucleus": "²H of atom 154", "is": "a hydroxyl's H", "neighbours_(and_how_many_O_each_metal_has)": "nearest O at 0.976 and 2.00 Å; its O has Zn at 1.95 Å (4 O), Zn at 2.00 Å (4 O), Zn at 2.33 Å (5 O)", "C_Q_MHz": {"r²SCAN": 0.259, "LAK": 0.258, "HSE06": 0.26}, "η": {"r²SCAN": 0.04, "LAK": 0.04, "HSE06": 0.04}}, {"nucleus": "¹⁷O of atom 124", "is": "a hydroxyl's O", "neighbours_(and_how_many_O_each_metal_has)": "Zn at 1.95 Å (4 O), Zn at 2.00 Å (4 O), Zn at 2.33 Å (5 O); H at 0.976 Å", "from_the_defect_Å": 0.98, "in_the_perfect_film": "Zn at 1.91 Å (4 O), Ga at 1.93 Å (4 O), Zn at 1.98 Å (5 O), Zn at 2.23 Å (5 O)", "moved_from_there_Å": 0.54, "in_the_perfect_film_in_r²SCAN": {"C_Q_MHz": 1.51, "η": 0.08}, "C_Q_MHz": {"r²SCAN": -5.36, "LAK": -5.7, "HSE06": -5.39}, "η": {"r²SCAN": 0.22, "LAK": 0.2, "HSE06": 0.22}}, {"nucleus": "⁷¹Ga of atom 22", "is": "a metal with a share of the trapped electrons", "neighbours": "O at 1.82, 1.90 and 1.91 Å; nearest metal Ga at 2.35 Å", "from_the_defect_Å": 6.42, "in_the_perfect_film": "O at 1.78, 1.81, 1.87 and 1.92 Å; nearest metal Zn at 2.84 Å", "moved_from_there_Å": 1.18, "s_electrons_gained_in_r²SCAN": 0.1, "in_the_perfect_film_in_r²SCAN": {"C_Q_MHz": -21.6, "η": 0.29}, "C_Q_MHz": {"r²SCAN": -23.0, "LAK": -24.5, "HSE06": -24.2}, "η": {"r²SCAN": 0.53, "LAK": 0.51, "HSE06": 0.53}}, {"nucleus": "⁷¹Ga of atom 23", "is": "a metal with a share of the trapped electrons", "neighbours": "O at 1.82, 1.88 and 1.93 Å; nearest metal Ga at 2.35 Å", "from_the_defect_Å": 4.18, "in_the_perfect_film": "O at 1.79, 1.79, 1.85 and 1.93 Å; nearest metal Zn at 2.84 Å", "moved_from_there_Å": 0.76, "s_electrons_gained_in_r²SCAN": 0.08, "in_the_perfect_film_in_r²SCAN": {"C_Q_MHz": 25.6, "η": 0.93}, "C_Q_MHz": {"r²SCAN": -22.0, "LAK": -23.4, "HSE06": -23.1}, "η": {"r²SCAN": 0.86, "LAK": 0.8, "HSE06": 0.85}}], "other_atoms_within_4_Å": {"columns": "the atom (and its neighbours), its distance from the defect in Å, C_Q in MHz in the perfect film in r²SCAN, the same here in r²SCAN, LAK and HSE06, and η here in r²SCAN", "rows": ["O 115 (GaZn3) 2.00 2.44 2.30 2.15 2.41 0.51", "Zn 51 (4 O) 2.28 -19.6 -21.1 -21.3 -21.9 0.88", "Zn 41 (4 O, was 5 O) 2.44 -25.7 -21.0 -21.3 -21.6 0.77", "Ga 18 (4 O) 2.45 13.7 -12.7 -12.9 -13.4 0.93", "O 133 (GaZn3) 2.47 -1.72 -1.81 -1.85 -1.81 0.65", "O 106 (Ga2Zn) 2.54 4.78 4.64 4.37 4.80 0.40", "Zn 52 (5 O) 2.73 15.1 24.5 25.1 25.0 0.52", "O 121 (GaZn3) 2.88 2.91 2.91 2.76 3.00 0.79", "Zn 33 (4 O) 2.89 18.0 17.4 17.7 17.7 0.71", "O 117 (GaZn2, was GaZn3) 2.89 3.34 -3.25 -3.12 -3.39 0.98", "Zn 44 (5 O) 2.93 21.4 22.0 22.6 22.6 0.23", "O 148 (GaZn2) 3.35 4.76 4.71 4.50 4.81 0.87", "Ga 11 (4 O) 3.42 -19.3 -18.9 -18.9 -19.9 0.61", "O 122 (Ga2Zn2) 3.45 2.87 2.00 1.90 2.06 0.85", "O 139 (InGaZn2) 3.58 2.24 -1.12 -1.02 -1.13 0.73", "O 150 (GaZn2) 3.62 5.57 5.62 5.17 5.83 0.38", "Ga 9 (5 O) 3.63 -19.3 -18.6 -18.7 -19.4 0.83", "O 92 (Ga2Zn) 3.68 4.74 4.68 4.33 4.90 0.40", "Zn 49 (4 O) 3.79 25.3 23.6 23.9 23.8 0.16", "Zn 68 (4 O) 3.84 -27.6 -28.4 -28.6 -29.5 0.91", "Ga 16 (4 O) 3.88 -12.0 -11.9 -11.8 -12.4 0.62", "O 82 (GaZn3) 3.88 -2.57 -2.63 -2.51 -2.77 0.98", "Ga 25 (4 O) 3.89 22.7 23.5 23.5 24.5 0.75"]}, "run_times": ["r²SCAN ground state, with core levels and field gradients, in VASP, 2 runs (154 to 155 atoms): 357 to 498 s each on 16 vCPUs (Intel Xeon).", "LAK ground state, with core levels and field gradients, in VASP (155 atoms): 504 s on 16 vCPUs (Intel Xeon).", "HSE06 ground state, with core levels and field gradients, in VASP (155 atoms): 2,475 s on 16 vCPUs (Intel Xeon)."]}